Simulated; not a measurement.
{"formula": "BaSn3S4", "space_group": "Pm", "property": "refractive index and optical absorption", "method": {"name": "r²SCAN+rVV10 by independent particles, moved to HSE06's gap, without excitons, local fields, phonons or spin–orbit coupling", "program": "dft", "known_error": "In our tests on 54 crystals with direct gaps over 1.2 eV, it missed the refractive index measured below the gap by 3% on average, while Abbe numbers were about a quarter too high, and absorption near the edge was often only half the measured."}, "notes": ["The onsets share the error of HSE06's gap. In our tests on 150 semiconductors to which it gave 1 to 4 eV, HSE06 missed the measured gap by 0.3 eV on average, and was up to about 1 eV too narrow in ionic ones.", "Coordinates of k are in the reciprocal axes of the conventional cell."], "caution": "Some of these results are doubtful; see the notes after them.", "values": {"refractive_index_at_long_wavelengths": 3.13, "electronic_permittivity": 9.8, "refractive_index_at_589_nm": 3.85, "refractive_index_at_589_nm_by_polarisation": {"at 35° from a": 3.55, "at 37° from c": 3.67, "along b": 4.3}, "birefringence_at_long_wavelengths": 0.265, "birefringence_at_589_nm": 0.748, "abbe_number": null, "onset_of_direct_absorption_at_1_per_μm_eV": 1.28, "onset_above_band_gap_eV": 0.02, "onset_of_direct_absorption_at_10_per_μm_eV": 2.14, "direct_absorption_at_589_nm_per_μm": 8.5, "efficiency_of_an_ideal_solar_cell_0.5_μm_thick_by_direct_absorption_percent": 31.1}, "structure": {"cell": {"a": 4.485, "b": 4.088, "c": 11.506, "beta": 91.36}, "sites": [["Ba", "1a", 0, 0, 0], ["Sn", "1a", 0.2114, 0, 0.5109], ["Sn", "1b", 0.5421, 0.5, 0.7192], ["Sn", "1b", 0.7378, 0.5, 0.2432], ["S", "1a", 0.3734, 0, 0.2508], ["S", "1a", 0.92, 0, 0.7242], ["S", "1b", 0.4952, 0.5, 0.9392], ["S", "1b", 0.8496, 0.5, 0.4585]], "relaxed_in": "r²SCAN+rVV10", "starting_structure": "a calculated one from the Materials Project"}, "ground_state": {"method": "r²SCAN+rVV10", "program": "dft", "energy_above_hull_meV_per_atom": 43, "magnetic_order": "none"}, "notes_on_the_results": {"notes": ["Every transition is moved up by 0.25 eV, which makes the least direct gap 1.27 eV, as in HSE06. That is also its band gap, to within 0.02 eV.", "The transition across r²SCAN+rVV10's least direct gap, at a point near k = (0.47, 0, −0.22), is allowed: its Kane energy 2|p|²/m is 1.54 eV, as a mean over polarisations.", "Some polarisation reaches 1 per μm at 1.27 eV, and at 1.79 eV all of them do, a spread of 0.51 eV. The first polarisation lies nearly perpendicular to the bc plane and the last at 20° from c, 79° apart.", "Up to 8 eV, the mean ε₂, smoothed by 0.1 eV, has peaks of 10 at 3.1 eV and 12 at 4.3 eV.", "Light of 589 nm lies above the direct gap, so the index there is the real part of a complex one, which we haven't tested and which can change fast with the wavelength. The mean index rises by 0.1707 from 656 to 486 nm, for an Abbe number of 16.7, which doesn't count, since the crystal absorbs at or near those wavelengths.", "Sunlight (AM1.5G) offers 37.1 mA/cm² above the band gap of 1.26 eV, of which a film 500 nm thick on a mirror, with no reflection at its front, absorbs 35.1. With only the radiative loss of a perfect absorber with that gap, a film's efficiency would be 31.1%.", "Spin–orbit coupling, which is left out, narrows the least direct gap by 0.06 eV, and may move the onsets by as much.", "The remaining notes are on the crystal's structure and ground state.", "At its size, the gap in r²SCAN+rVV10 is typically 20 to 40% too narrow, by our tests, and can be under half the real one."]}, "run_times": {"this_property": ["HSE06 single point with band energies (8 atoms, 72 k-points, bands at 6 k-points): 27 s on 16 vCPUs (AMD EPYC).", "r²SCAN+rVV10 single point with independent-particle optics (8 atoms, 80 k-points, 40-point k-mesh for the optics, 82 bands, k·p interpolation between the k-points): 44 s on 4 vCPUs (AMD EPYC).", "r²SCAN+rVV10 single point with independent-particle optics (8 atoms, 80 k-points, 1 k-point for the optics, 18 empty bands): 31 s on 4 vCPUs (AMD EPYC).", "Together these used 12 vCPU-minutes."]}}